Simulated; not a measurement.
{"formula": "NaCo(CO3)(PO4)", "space_group": "P2_1", "property": "Bader charges", "method": {"name": "r²SCAN+U (U = 2.3 eV on Co), with Bader's analysis of the density", "program": "our DFT code", "known_error": "In our tests on over 100 crystals, our DFT code's and VASP's mean charges of an element differed by 0.01 e in the median, and by about 0.3 e at most, in perchlorates, where our DFT code's match a calculation with all the electrons."}, "notes": ["Sites are numbered by element in the order of the structure's list, and are given only where an element's atoms differ by 0.05 e or more.", "A Bader charge is not an oxidation state: in a salt it's usually smaller, and in an alloy it also counts how the atoms share the space.", "Our own script averages the atoms' charges, and gives any maximum of the density on a bond between two like atoms of a non-metal or metalloid to those atoms.", "The remaining notes are on the crystal's structure and ground state.", "In our tests on oxides, the gap in r²SCAN with a U missed measured ones by 0.5 eV on average, and was about as often too wide as too narrow.", "r²SCAN+U can choose the wrong magnetic order, or give one to a crystal that really has none."], "caution": "The crystal's structure or ground state is in some doubt; see the notes after the results.", "values": {"mean_charges_e": {"Na": 0.91, "Co": 1.74, "C": 2.38, "P": 3.87, "O": -1.27}, "charges_of_unlike_sites_e": {"O1": -1.04, "O2": -1.44, "O3": -1.39, "O4": -1.33, "O5": -1.24, "O6": -1.44, "O7": -1.03}, "mean_basin_volumes_Å3": {"Na": 9.0, "Co": 7.0, "C": 3.3, "P": 2.8, "O": 15.3}}, "structure": {"cell": {"a": 4.973, "b": 6.018, "c": 9.151, "beta": 89.21}, "sites": [["Na", "2a", 0.212, 0, 0.2691], ["Co", "2a", 0.227, 0.8202, 0.8432], ["C", "2a", 0.3311, 0.8219, 0.5943], ["P", "2a", 0.2927, 0.3147, 0.9347], ["O", "2a", 0.0882, 0.8152, 0.6511], ["O", "2a", 0.1279, 0.3082, 0.0756], ["O", "2a", 0.2247, 0.5114, 0.8323], ["O", "2a", 0.2275, 0.122, 0.8294], ["O", "2a", 0.3899, 0.8326, 0.4651], ["O", "2a", 0.4052, 0.8229, 0.0304], ["O", "2a", 0.5047, 0.8166, 0.7023]], "relaxed_in": "r²SCAN+U (U = 2.3 eV on Co)", "starting_structure": "a calculated one from the Materials Project"}, "ground_state": {"method": "r²SCAN+U", "program": "our DFT code", "energy_above_hull_meV_per_atom": 89, "magnetic_order": "antiferromagnetic"}, "notes_on_the_results": {"notes": ["The basins leave out 5% of the cell, where the density is under 0.001 electrons per bohr³.", "The remaining notes are on the crystal's structure and ground state.", "The crystal's relaxation moved far from the starting structure."]}, "run_times": {"this_property": ["Our DFT code, r²SCAN+U single point with Bader charges (44 atoms, 64 k-points, spin-polarised): 5.9 min on 16 vCPUs (Intel Xeon)."]}}